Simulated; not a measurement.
{"material": "amorphous SiO₂/largely crystalline HfO₂ with an oxide layer of 75% La and 25% Hg", "family": "dipole layers between amorphous silica and largely crystalline hafnia", "design": {"dopant": "La", "codopant": "Hg", "share": 25}, "added_cations_1e14_per_cm2": {"Hg": 1.81, "La": 5.44}, "method": "Learned potentials made this structure. NEP89 quenched the two films, and PET-MAD relaxed them, and then, with every mass set to 25 u, melted the middle of the stack at 5000 K, held it at 3200 K for 4.5 ps, cooled it to 1400 K in 9 ps and then to 100 K, and relaxed it. r²SCAN at 500 eV (PAW, Γ point, dipole correction) then relaxed it for up to 12 steps, towards 0.12 eV/Å. Atoms tagged 0 stayed where the potentials put them, and those tagged 2 moved as one body. The undoped stacks' and crystalline oxides' values were calculated beforehand in the DFT code, with the same PAW files. A threshold shift is the vacuum step of a blank, which is the same stack with a layer of HfO₂, less this stack's.", "check_against_measurements": "This method missed its check: for six elements, differences between mean shifts were 0.32 V off, where 0.25 was allowed and predicting no change gives 0.44. That supports a large change's direction, and not its size. The other quantities are unchecked. No measured shift was compared for Hg.", "limits": "There is no silicon channel, gate metal or fixed charge, and the layer was put at the interface by hand. The potentials have no explicit long-range electrostatics. PET-MAD's energies favour large dipoles more than r²SCAN's do, so it probably exaggerates differences between layers. The slab's free faces can set its gap. The melt's height is fixed by an assumed volume for each oxide, which the added thickness mostly repeats.", "note": "This is one small glass. Its step scatters from glass to glass by 0.6 to 1.2 V, depending on the layer, so only the mean of many is a prediction. A state's shares are as the DFT code divides it among the atoms, and another division would give other shares.", "zero_of_the_shifts": "The blank only adds HfO₂ to HfO₂, which should shift nothing, yet its vacuum step lies 0.26 ± 0.05 V from that of the stack with no layer, for an unknown cause. So the zero of these shifts is unsure by about that much, and those from the blank were mostly more negative than the measured ones.", "threshold_shift_of_all_cells_V": {"mean": -0.756, "standard_error": 0.068, "cells": 102, "mean_from_the_stack_with_no_layer": -0.483}, "r2SCAN": {"vacuum_step_hafnia_less_silica_eV": -0.454, "slab_gap_eV": 3.129, "highest_filled_state_shares": {"O": 0.93, "Si": 0.0, "Hf": 0.03, "La": 0.03, "Hg": 0.01}, "lowest_empty_state_shares": {"O": 0.51, "Si": 0.02, "Hf": 0.01, "La": 0.06, "Hg": 0.4}, "threshold_shift_V": -1.106, "largest_force_left_eV_per_angstrom": 1.289, "dopants": {"Hg": {"effective_coordination_number": 2.0, "oxygen_bond_angstrom": 2.001, "share_of_its_oxygens_on_Si": 0.33, "share_of_its_oxygens_on_Hf": 0.0}, "La": {"effective_coordination_number": 5.3, "oxygen_bond_angstrom": 2.453, "share_of_its_oxygens_on_Si": 0.55, "share_of_its_oxygens_on_Hf": 0.45}}, "Si_O_Si_bridges": 41, "oxygens_on_one_Si": 14, "O_O_bonds": 0}, "structure_from_the_learned_potentials": {"cell_angstrom": [10.5, 10.5, 30.0], "elements": "O O Si O O O O Si Si O O Si O O O Si O O Si Si Si O O Si O O O Si O O Si Si O O O O O Si Si O O O Si Si O O Si O O Si O O O O O O O O O Si O Si Si O O O O Si Si O O Si O Hf O Hf O Hf Hf O O Hf Hf O O O O Hf O O O O O O O Hf O Hf O Hf O Hf O O Hf O O Hf O O O Hf O Hf O O O O O Hf O O O Hf O O O O Hf Hf O Hf Hf Hf O O O Hf O O O O O Hf O La Hg O O O O O O La O La O O La La Hg La O", "tags": "0111010001010011100100100000110011000100101011101110101000011010111101111122111211212222112221121111121221112222222211111211121212211212222112221111111111111111111", "positions_angstrom": [[2.293, 9.936, 7.446], [7.928, 0.593, 10.147], [3.742, 6.711, 11.418], [3.208, 5.204, 11.01], [10.026, 10.475, 7.651], [1.034, 3.926, 19.042], [7.614, 9.796, 6.342], [3.198, 8.731, 6.851], [0.568, 2.601, 8.919], [3.774, 1.568, 12.773], [9.346, 1.275, 5.554], [3.988, 1.199, 11.238], [1.461, 1.271, 8.926], [9.196, 4.045, 5.685], [5.16, 6.976, 10.736], [6.611, 6.649, 9.983], [7.363, 4.54, 13.4], [6.15, 9.936, 8.498], [1.002, 10.329, 8.345], [7.951, 4.45, 11.916], [3.392, 6.002, 7.728], [3.493, 7.612, 8.004], [9.583, 4.643, 11.769], [0.441, 7.893, 6.051], [5.853, 1.203, 6.536], [0.282, 7.858, 7.693], [1.754, 5.787, 7.794], [6.083, 5.442, 6.993], [7.596, 7.886, 10.129], [5.463, 0.552, 10.964], [0.398, 6.431, 8.503], [9.341, 2.633, 6.475], [7.136, 5.331, 10.824], [3.817, 2.681, 10.476], [2.081, 8.043, 5.779], [0.166, 2.857, 7.377], [4.703, 9.292, 6.37], [3.089, 4.027, 9.913], [6.062, 10.117, 6.881], [10.09, 9.16, 5.47], [5.827, 2.115, 14.901], [6.029, 2.026, 8.997], [2.38, 5.58, 13.61], [9.2, 10.286, 6.246], [0.898, 9.405, 9.731], [1.529, 3.709, 9.618], [1.952, 9.377, 11.042], [9.614, 5.577, 7.907], [9.688, 1.145, 11.938], [5.504, 3.149, 16.137], [9.7, 2.557, 9.746], [6.267, 6.156, 8.436], [2.219, 6.254, 15.049], [4.55, 5.86, 6.526], [2.994, 0.069, 10.695], [10.116, 6.56, 5.539], [7.469, 5.895, 6.22], [5.995, 3.833, 6.997], [8.076, 2.392, 7.454], [6.374, 0.58, 9.637], [3.788, 6.357, 13.036], [9.087, 5.544, 6.331], [8.774, 1.853, 10.854], [3.85, 4.76, 8.697], [2.752, 7.946, 11.088], [9.43, 7.181, 12.344], [2.564, 4.777, 17.125], [10.37, 6.08, 11.696], [6.465, 2.39, 7.479], [7.675, 2.885, 11.431], [0.3, 6.466, 10.118], [1.829, 6.142, 16.65], [6.357, 4.86, 20.78], [6.273, 8.938, 18.824], [4.587, 0.474, 22.521], [8.079, 1.736, 24.1], [5.877, 8.446, 16.969], [9.659, 3.052, 19.264], [2.637, 2.939, 18.01], [6.325, 2.887, 24.528], [4.436, 10.039, 18.78], [4.426, 5.816, 20.398], [9.826, 4.321, 22.997], [7.774, 2.151, 19.384], [4.587, 5.723, 22.515], [9.832, 0.445, 24.474], [1.076, 0.479, 22.516], [4.581, 6.983, 24.097], [2.923, 4.511, 20.907], [2.73, 7.37, 17.336], [9.835, 8.136, 24.527], [8.083, 8.452, 22.713], [4.584, 8.45, 22.708], [7.554, 7.424, 19.285], [10.28, 2.225, 14.719], [4.58, 1.736, 24.1], [5.245, 2.409, 20.078], [1.1, 5.459, 20.384], [2.533, 6.872, 20.108], [8.252, 0.48, 20.401], [6.319, 10.095, 20.777], [1.077, 1.736, 24.098], [4.626, 2.639, 17.396], [1.076, 3.203, 22.707], [1.079, 6.986, 24.093], [7.992, 9.986, 18.654], [1.213, 9.389, 18.858], [10.469, 1.296, 16.566], [6.336, 0.445, 24.471], [4.579, 3.197, 22.705], [2.829, 5.694, 24.459], [9.832, 9.573, 23.0], [8.075, 5.729, 22.516], [2.828, 4.316, 22.994], [8.077, 3.202, 22.709], [1.071, 5.727, 22.513], [2.62, 1.632, 19.676], [10.14, 6.773, 19.864], [7.614, 6.457, 16.022], [8.313, 5.967, 20.352], [9.896, 1.765, 20.852], [2.83, 8.134, 24.525], [4.939, 5.07, 18.617], [4.376, 0.728, 20.399], [9.795, 4.469, 20.927], [6.33, 5.694, 24.473], [8.23, 4.654, 18.875], [6.33, 8.135, 24.53], [2.988, 8.535, 19.056], [6.335, 9.569, 23.002], [8.087, 0.478, 22.518], [0.956, 0.418, 20.281], [6.368, 3.593, 18.978], [6.328, 4.32, 22.999], [2.804, 9.782, 20.885], [9.827, 2.887, 24.527], [2.83, 0.444, 24.467], [8.081, 6.983, 24.101], [2.828, 2.885, 24.525], [9.478, 2.972, 17.175], [1.905, 1.818, 16.623], [1.082, 8.453, 22.703], [9.826, 5.695, 24.469], [2.833, 9.569, 23.0], [9.888, 9.952, 16.299], [5.148, 6.384, 16.69], [7.833, 8.031, 14.844], [4.859, 4.38, 15.28], [0.041, 1.216, 18.615], [1.079, 9.735, 12.319], [2.576, 3.983, 13.534], [0.224, 6.245, 16.797], [7.934, 9.569, 13.516], [9.727, 8.401, 18.045], [6.824, 3.747, 16.858], [8.922, 4.596, 15.781], [1.187, 5.988, 12.607], [4.867, 7.628, 19.647], [4.919, 3.708, 13.128], [9.139, 9.162, 11.397], [6.958, 0.579, 14.347], [1.15, 1.731, 13.19], [9.808, 9.693, 20.837]]}, "structure_after_r2SCAN": {"cell_angstrom": [10.5, 10.5, 30.0], "elements": "O O Si O O O O Si Si O O Si O O O Si O O Si Si Si O O Si O O O Si O O Si Si O O O O O Si Si O O O Si Si O O Si O O Si O O O O O O O O O Si O Si Si O O O O Si Si O O Si O Hf O Hf O Hf Hf O O Hf Hf O O O O Hf O O O O O O O Hf O Hf O Hf O Hf O O Hf O O Hf O O O Hf O Hf O O O O O Hf O O O Hf O O O O Hf Hf O Hf Hf Hf O O O Hf O O O O O Hf O La Hg O O O O O O La O La O O La La Hg La O", "tags": "0111010001010011100100100000110011000100101011101110101000011010111101111122111211212222112221121111121221112222222211111211121212211212222112221111111111111111111", "positions_angstrom": [[2.293, 9.936, 7.446], [7.943, 0.55, 10.126], [3.709, 6.625, 11.428], [3.294, 5.063, 11.044], [10.026, 10.475, 7.651], [0.84, 3.763, 18.923], [7.614, 9.796, 6.342], [3.198, 8.731, 6.851], [0.568, 2.601, 8.919], [3.694, 1.495, 12.685], [9.346, 1.275, 5.554], [3.945, 1.109, 11.167], [1.461, 1.271, 8.926], [9.196, 4.045, 5.685], [5.134, 6.926, 10.769], [6.575, 6.595, 10.003], [7.237, 4.473, 13.31], [6.15, 9.936, 8.498], [1.002, 10.329, 8.345], [7.882, 4.368, 11.846], [3.392, 6.002, 7.728], [3.493, 7.612, 8.004], [9.488, 4.637, 11.711], [0.441, 7.893, 6.051], [5.853, 1.203, 6.536], [0.282, 7.858, 7.693], [1.754, 5.787, 7.794], [6.083, 5.442, 6.993], [7.582, 7.802, 10.195], [5.464, 0.541, 10.952], [0.398, 6.431, 8.503], [9.341, 2.633, 6.475], [7.032, 5.2, 10.752], [3.777, 2.573, 10.371], [2.081, 8.043, 5.779], [0.166, 2.857, 7.377], [4.703, 9.292, 6.37], [3.098, 3.963, 9.88], [6.062, 10.117, 6.881], [10.09, 9.16, 5.47], [5.648, 2.007, 14.736], [6.029, 2.026, 8.997], [2.292, 5.466, 13.57], [9.2, 10.286, 6.246], [0.893, 9.392, 9.715], [1.527, 3.726, 9.584], [1.951, 9.288, 11.017], [9.614, 5.577, 7.907], [9.753, 1.037, 11.895], [5.125, 2.865, 16.062], [9.705, 2.538, 9.748], [6.267, 6.156, 8.436], [2.042, 6.144, 14.998], [4.55, 5.86, 6.526], [3.047, -0.085, 10.619], [10.116, 6.56, 5.539], [7.469, 5.895, 6.22], [5.995, 3.833, 6.997], [8.076, 2.392, 7.454], [6.39, 0.58, 9.635], [3.704, 6.27, 13.049], [9.087, 5.544, 6.331], [8.821, 1.776, 10.857], [3.85, 4.76, 8.697], [2.692, 7.815, 11.025], [9.45, 7.146, 12.394], [2.092, 4.287, 16.794], [10.314, 6.042, 11.668], [6.465, 2.39, 7.479], [7.695, 2.783, 11.428], [0.265, 6.459, 10.107], [1.486, 5.763, 16.517], [6.156, 4.642, 20.684], [6.056, 8.697, 18.673], [4.381, 0.227, 22.413], [7.873, 1.488, 23.992], [5.711, 8.236, 16.811], [9.5, 2.846, 19.105], [2.138, 2.467, 17.739], [6.119, 2.64, 24.421], [4.191, 9.705, 18.706], [4.2, 5.522, 20.298], [9.619, 4.074, 22.89], [7.639, 1.921, 19.341], [4.381, 5.476, 22.408], [9.626, 0.198, 24.366], [0.87, 0.232, 22.409], [4.375, 6.736, 23.99], [2.709, 4.25, 20.803], [2.326, 6.888, 17.422], [9.629, 7.889, 24.419], [7.877, 8.204, 22.606], [4.378, 8.203, 22.601], [7.348, 7.192, 19.196], [9.8, 1.965, 14.574], [4.374, 1.489, 23.992], [5.145, 2.05, 19.978], [0.912, 5.224, 20.298], [2.359, 6.691, 20.226], [8.024, 0.206, 20.306], [6.105, 9.766, 20.667], [0.871, 1.489, 23.991], [4.064, 2.157, 17.016], [0.87, 2.956, 22.6], [0.872, 6.74, 23.986], [7.79, 9.751, 18.553], [0.982, 9.167, 18.672], [10.061, 1.035, 16.346], [6.13, 0.198, 24.364], [4.373, 2.95, 22.598], [2.623, 5.447, 24.352], [9.626, 9.326, 22.893], [7.869, 5.482, 22.409], [2.622, 4.069, 22.887], [7.871, 2.955, 22.602], [0.865, 5.48, 22.406], [2.481, 1.364, 19.557], [9.952, 6.511, 19.713], [7.241, 6.181, 15.939], [8.132, 5.738, 20.248], [9.771, 1.462, 20.569], [2.623, 7.886, 24.418], [4.566, 4.58, 18.574], [4.159, 0.452, 20.288], [9.601, 4.215, 20.815], [6.124, 5.447, 24.365], [8.041, 4.442, 18.756], [6.123, 7.888, 24.423], [2.72, 8.226, 19.002], [6.129, 9.322, 22.895], [7.881, 0.231, 22.411], [0.791, 0.167, 20.097], [6.214, 3.331, 18.97], [6.122, 4.073, 22.892], [2.559, 9.507, 20.768], [9.621, 2.64, 24.419], [2.623, 0.197, 24.36], [7.875, 6.736, 23.994], [2.622, 2.638, 24.417], [9.15, 2.688, 17.078], [1.512, 1.446, 16.091], [0.876, 8.206, 22.596], [9.62, 5.448, 24.362], [2.626, 9.322, 22.892], [9.476, 9.692, 16.191], [4.832, 6.153, 16.786], [7.518, 7.798, 14.804], [4.655, 4.218, 15.269], [0.22, 1.232, 18.284], [1.156, 9.644, 12.332], [2.453, 3.867, 13.516], [-0.125, 5.929, 16.565], [7.655, 9.348, 13.472], [9.477, 8.093, 17.904], [6.425, 3.314, 16.908], [8.525, 4.312, 15.674], [1.168, 5.857, 12.496], [4.644, 7.185, 19.154], [4.834, 3.646, 13.07], [9.121, 9.124, 11.494], [6.694, 0.397, 14.223], [1.214, 1.503, 13.468], [9.615, 9.451, 20.712]]}, "run_times": ["melt and quench of 2 cells with the learned potential PET-MAD, 64 runs (163 atoms): 2,840 to 6,545 s each on 4 vCPUs (AMD EPYC, Intel Xeon).", "r²SCAN relaxation, 112 runs (163 atoms): 130 to 1,193 s each on 16 vCPUs (AMD EPYC, Intel Xeon).", "HSE06 single point, 4 runs (163 atoms): 837 to 1,008 s each on 16 vCPUs (Intel Xeon)."]}